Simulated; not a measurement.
{"formula": "Y3Au3Sb4", "space_group": "I-43d", "property": "Seebeck coefficient against doping and temperature", "of": {"carriers": "holes"}, "method": {"name": "Boltzmann equation at a constant relaxation time, on r²SCAN's bands with spin–orbit coupling", "program": "The DFT code and BoltzTraP2 26.3.1", "known_error": "In our tests on 18 doped crystals with gaps under 1 eV in r²SCAN, it missed 76 measured coefficients by 24 μV/K in the median, and nine in ten by under 100."}, "notes": ["BoltzTraP2 interpolated the bands from 93 k-points that symmetry leaves distinct, and misses further points near the edges by about 3 meV.", "Each mass is that of one parabolic band with as many holes and the same conductivity or Seebeck coefficient. Those are of the holes alone, and count the undoped crystal's own among them.", "While one sign of carrier conducts, the coefficient depends on how the relaxation time changes with energy, and not on its length. The second set of values has scattering in proportion to the density of states, which in doped crystals missed measurements by more, nearly always falling short, and sometimes had the wrong sign.", "The highest power factor is sought among the dopings of 10¹⁷ to 10²¹ per cm³ that give the coefficient the carriers' own sign, and leave the Fermi level within 0.5 eV of the gap.", "Doping only moves the Fermi level in the static crystal's bands, which is crude at 10²¹ per cm³. Phonon drag and polarons are left out, and whether the crystal can be so doped or so heated isn't calculated."], "caution": "Some of these results are doubtful; see the notes after them.", "structure": {"cell": {"a": 9.908}, "sites": [["Y", "12a", 0.375, 0, 0.25], ["Au", "12b", 0.875, 0, 0.25], ["Sb", "16c", 0.0867, 0.0867, 0.0867]], "relaxed_in": "r²SCAN", "starting_structure": "a measured one from the Crystallography Open Database"}, "values": {"net_doping_per_cm3": [1e+18, 1e+19, 1e+20, 1e+21], "seebeck_coefficient_microvolt_per_K": {"300 K": [637, 439, 246, 85], "600 K": [569, 515, 320, 130], "900 K": [-250, 251, 347, 153]}, "seebeck_coefficient_with_scattering_by_density_of_states_microvolt_per_K": {"300 K": [585, 389, 205, 58], "600 K": [-26, 467, 286, 106], "900 K": [-392, -205, 298, 132]}, "conductivity_over_relaxation_time_1e18_per_ohm_m_s": {"300 K": [0.02, 0.2, 1.9, 17], "600 K": [0.02, 0.18, 1.7, 16], "900 K": [0.22, 0.22, 1.6, 14]}, "undoped_seebeck_coefficient_microvolt_per_K": {"600 K": -420, "900 K": -303}, "undoped_seebeck_coefficient_with_scattering_by_density_of_states_microvolt_per_K": {"600 K": -579, "900 K": -392}, "undoped_conductivity_over_relaxation_time_1e18_per_ohm_m_s": {"600 K": 0.014, "900 K": 0.24}, "undoped_carriers_of_each_sign_per_cm3": {"600 K": 1.5e+17, "900 K": 3e+18}, "fermi_level_below_the_valence_band_top_eV": {"300 K": [-0.13, -0.07, -0.01, 0.1], "600 K": [-0.31, -0.19, -0.07, 0.09], "900 K": [-0.42, -0.33, -0.16, 0.06]}, "conductivity_mass_in_electron_masses": {"300 K": [1.4, 1.4, 1.5, 1.6], "600 K": [1.6, 1.6, 1.6, 1.8], "900 K": [1.8, 1.8, 1.8, 2.0]}, "seebeck_mass_in_electron_masses": {"300 K": [3.0, 3.0, 3.0, 3.0], "600 K": [2.8, 2.8, 2.8, 2.5], "900 K": [2.4, 2.4, 2.4, 2.1]}, "highest_power_factor_over_relaxation_time_1e10_W_per_m_K2_s": {"300 K": 14, "600 K": 29, "900 K": 35}, "doping_at_that_power_factor_per_cm3": {"300 K": 3e+20, "600 K": 6e+20, "900 K": 7e+20}, "seebeck_coefficient_at_that_power_factor_microvolt_per_K": {"300 K": 156, "600 K": 170, "900 K": 183}, "gap_of_these_bands_eV": 0.69}, "ground_state": {"method": "r²SCAN", "program": "dft", "energy_above_hull_meV_per_atom": 0, "magnetic_order": "none"}, "notes_on_the_results": {"notes": ["The undoped crystal's own electrons and holes change the coefficient by 10 μV/K or more up to 10¹⁸ per cm³ at 600 K and up to 10¹⁹ at 900 K, and the second set's often at heavier doping and lower temperature too. Those values, of which some even have their sign reversed, hang on the gap, and on giving electrons and holes the same relaxation time. r²SCAN usually makes a gap too narrow. HSE06 gives these bands a gap of 0.86 eV.", "The bands have a gap of 0.69 eV, against a gap of 0.79 eV without spin–orbit coupling.", "Within 0.3 eV of their top, the valence bands have maxima at a point near k = (0.28, 0.02, 0) (6 valleys) and at N (6 valleys, 0.29 eV lower). Here k is in the reciprocal axes of the conventional cell. Valleys with a barrier of under 15 meV between them count as one.", "The undoped values hang on the gap, and the coefficient above all on the assumption that electrons and holes have the same relaxation time. At 300 K the gap is too wide for the sums to give them.", "The remaining notes are on the crystal's structure and ground state.", "Without spin–orbit coupling, a narrow gap in r²SCAN of a compound of Sb, Te, Hg or Tl can be too wide as well as too narrow."]}, "run_times": {"this_property": ["r²SCAN+SOC single point with band energies, 3 runs (20 atoms, 32 k-points): from 40 s (bands at 10 k-points) to 1.7 min (bands at 49 k-points) on 16 vCPUs (AMD EPYC), summing to 3.9 min.", "BoltzTraP2, band interpolation and Boltzmann transport (20 atoms, 32 bands, 93 irreducible k-points): 5 s on 4 vCPUs (AMD EPYC).", "BoltzTraP2, band interpolation and search for valleys (20 atoms, 32 bands, 93 irreducible k-points): 3 s on 4 vCPUs (AMD EPYC).", "Together these used 63 vCPU-minutes."]}}